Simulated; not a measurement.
{"formula": "TiCrMn", "space_group": "Amm2", "property": "altermagnetism and spin splitting", "method": {"name": "r²SCAN", "program": "dft", "known_error": "Its classing of a given order agreed with a second analysis for all 137 antiferromagnets in our tests, so it is as sure as the calculated order and structure."}, "notes": ["The remaining notes are on the crystal's structure and ground state.", "r²SCAN puts the magnetic metals Cr, Fe and Co too low in energy beside many of their compounds, so one that has been made can seem unstable, most of all where that element is among its competing phases.", "r²SCAN can give a metal moments that are too large, or that the real one lacks, and can choose the wrong order."], "caution": "The crystal's structure or ground state is in some doubt; see the notes after the results.", "structure": {"cell": {"a": 7.786, "b": 4.933, "c": 8.542}, "sites": [["Ti", "4c", 0.1836, 0, 0], ["Ti", "4c", 0.313, 0, 0.3213], ["Cr", "4c", 0.2502, 0, 0.6613], ["Cr", "4d", 0, 0.2443, 0.2496], ["Mn", "2a", 0, 0, 0.4902], ["Mn", "2b", 0.5, 0, 0.8359], ["Mn", "4e", 0.5, 0.2466, 0.0755]], "relaxed_in": "r²SCAN", "starting_structure": "a calculated one from the Materials Project"}, "values": {"is_altermagnet": false, "largest_spin_moment_within_a_sphere_μB": 2.54}, "ground_state": {"method": "r²SCAN", "program": "dft", "energy_above_hull_meV_per_atom": 72, "magnetic_order": "antiferromagnetic"}, "notes_on_the_results": {"notes": ["In the calculated order, spins are opposed in all of the Mn2–Mn3 pairs at 2.38 Å and in all of the Cr2–Mn1 pairs at 2.38 Å. An element's sites are numbered as they come in the structure. The real crystal's pattern can be another.", "It isn't an altermagnet, since a translation takes one spin's atoms to the other's, which makes the two spins' bands the same at every k-point. None of the orders that were searched is one.", "The remaining notes are on the crystal's structure and ground state.", "Against the structure on which the magnetic orders were first compared, the lowest one's relaxation strains the crystal by up to 3.4% and shifts atoms by up to 0.06 Å."]}}